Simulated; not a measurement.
{"formula": "Ti2Sb", "space_group": "I4/mmm", "property": "Mössbauer parameters", "of": {"nucleus": "121Sb"}, "method": {"name": "r²SCAN", "program": "dft", "known_error": "In our tests its isomer shifts missed 16 measured ones by 0.5 mm/s on average, and its quadrupole couplings missed 83 measured ones of various elements, three of them Sb's, by 10% in the median."}, "notes": ["The parameters are for atoms at rest. Velocities are for the γ ray of 37.13 keV. The coupling is eQVzz, for the ground level's tabulated quadrupole moment Q of −543 mb (Stone, IAEA, INDC(NDS)-0833, 2021).", "The hyperfine field rests on the calculated magnetic order, leaves out its orbital and dipolar parts, and isn't given as a value. At Sb in Pd₂MnSb it was 15% too large (Phys. Rev. C 13, OSTI 7362589).", "The isomer shift is against InSb, from the density at the nucleus by a straight line that is fitted to the measured shifts of 16 sites. In our tests that line put InSb itself at +0.47 mm/s, and not at zero. How well it ranks similar crystals hasn't been tested.", "Spin–orbit coupling is left out, which can move the gradients at and beside Sb. In our tests it moved some heavy elements' by next to nothing, and Bi's in Bi₂Se₃ by over half.", "The gradients are those of the magnetic state, whose order, uneven filling of the orbitals or slight distortion can give a site a gradient or an asymmetry that the structure's symmetry forbids.", "A range runs over a site's atoms, which the magnetic state makes differ.", "The remaining notes are on the crystal's structure and ground state.", "r²SCAN can give a metal moments that are too large, or that the real one lacks, and can choose the wrong order."], "caution": "The crystal's structure or ground state is in some doubt; see the notes after the results.", "values": {"sites": {"Sb": {"isomer_shift_mm_per_s": 2.36, "quadrupole_coupling_mm_per_s": {"from": 0.7, "to": 0.73}, "Vzz_1e21_V_per_m2": {"from": -1.67, "to": -1.61}, "asymmetry": {"from": 0.3, "to": 0.65}, "Vzz_axis": "along c (towards a neighbouring Ti)", "contact_hyperfine_field_T": null}}}, "structure": {"cell": {"a": 3.948, "c": 14.596}, "sites": [["Ti", "4c", 0, 0.5, 0], ["Ti", "4e", 0, 0, 0.1687], ["Sb", "4e", 0, 0, 0.3583]], "relaxed_in": "r²SCAN", "starting_structure": "a calculated one from the Materials Project"}, "ground_state": {"method": "r²SCAN", "program": "dft", "energy_above_hull_meV_per_atom": 0, "magnetic_order": "antiferromagnetic"}, "notes_on_the_results": {"notes": ["At Sb the calculation gives a contact hyperfine field of size 0.0 to 3.2 T.", "By Löwdin's projections, Sb's valence shell holds 1.53 s and 3.94 p electrons, of which the p orbital along the axis of Vzz holds 1.34 electrons, and the two across it 1.30 each on average. These counts move charge from anions to cations, so they compare only between sites with like neighbours, and to about 0.03 electron. In our tests an imbalance of under 0.2 electron followed the gradient poorly. In a few test crystals an s electron was worth about −19 mm/s of shift, and a p electron +1.", "The remaining notes are on the crystal's structure and ground state.", "In its magnetic order, a distortion shifts atoms by up to 0.02 Å, which is averaged out in the structure that is given."]}, "run_times": {"this_property": ["r²SCAN single point with electric field gradients, 2 runs (24 atoms, spin-polarised): 1.7 min (288 k-points) and 2.3 min (432 k-points) on 16 vCPUs (AMD EPYC).", "r²SCAN single point (24 atoms, 288 k-points, spin-polarised): 4.0 min on 16 vCPUs (AMD EPYC).", "Together these used 2.2 vCPU-hours."]}}